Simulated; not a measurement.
{"step": "CH3CH(CH3)NC(CH3)N* → CH3CH(CH3)NCCH3* + N*", "face": "θ-CuAl₂(101)", "about": "Part of a network of reactions for the thermal atomic layer deposition of CuAl2 on itself. The slab was cut from the crystal at rev-vdW-DF2's lattice (a = 6.044, c = 4.870 Å), and is 6.3 Å thick, with its lowest 42% of atoms held and Al and Cu outermost. In rev-vdW-DF2 its surface energy is 20% above that of the lowest face that was tried, (001), at chemical potentials midway between those of the film's equilibria with its two neighbouring solids. In rev-vdW-DF2's tests of this slab with Cl, CO and an adatom, a finer k-mesh than the energies' moved an energy of adsorption by up to 0.03 eV (2.5%), a wider cell (where the site was the same) by 0.01 eV (1.1%), and more held layers by 0.11 eV (10.4%), where the percentages are of those energies' mean size. By rev-vdW-DF2's static energies this ending would take up more Al even at the film's Al-poor limit, so a lone fragment here binds to a face that would probably be partly covered. The film is taken to be this form of the crystal, though it may grow in another, or be amorphous.", "method": "Plane-wave PAW DFT in our DFT code. rev-vdW-DF2 made the structures and vibrations, from starts that learned potentials proposed, and r²SCAN+rVV10, optB88-vdW and RPBE are single points on those structures. optB88-vdW is close kin to rev-vdW-DF2, so their agreement shows little, and RPBE has no dispersion, so it binds large fragments too weakly. A star marks what is adsorbed. Each fragment is alone in its cell on a clean face, where a film that grows is crowded and rough. Energies are electronic, with no zero-point energy unless they say so. The slab is Al48Cu24, with its lowest 30 atoms held, in a cell of 1.41 nm² by 25 Å, with a dipole correction. Its k-mesh is 2×2 shifted for structures and 3×3 shifted for energies, which are extrapolated from a Gaussian smearing of 0.2 eV. Each energy had a search for lower electronic states. rev-vdW-DF2's also tested for a magnet, and the other methods have spin only where it found one. Wavenumbers are with the slab held still, so by the reduced mass the stretch of a bond to one of its atoms is too low, by up to about half where that atom is much the lighter. Reactants and products are each at their lowest found, and apart, from runs that aren't among those timed here. Atoms count as bonded within 1.22 times the sum of their covalent radii plus 0.1 Å, and hollows of different stacking aren't told apart.", "search": "The learned potential PET-MAD began 18 scans and 40 guesses with the bonds half made, and refined the lowest, which it also tried at 24 other places. Another learned potential climbed from 32 copies of the lowest tops. DFT tried 1 of the lowest paths, and a lower one may exist. Moves between sites and conformers are taken to be faster than the step. One calculator jumped between all these structures, which is the likely cause of any warning on its trajectory's energy.", "known_errors": ["Against 15 barriers of small molecules on Ru, Rh, Ir and NiAl, derived from measurements (three are those of functionals that match molecular beams, one of them RPBE), the mean absolute error was 0.41 eV (46% of the mean size) in rev-vdW-DF2, 0.50 (55%) in r²SCAN+rVV10, 0.35 (39%) in optB88-vdW and 0.16 (18%) in RPBE. On average rev-vdW-DF2 put the 7 from the gas 0.56 eV (77%) too low, the 5 splittings on the surface 0.29 eV (31%) too low and the 3 recombinations 0.28 eV (22%) too high. In rev-vdW-DF2, 29 differences between them of over 0.2 eV (0.87 on average) were 58% off, and 86% had the right sign. So rev-vdW-DF2 missed our pass mark (0.2 eV and 25%, with differences under 50% off and 85% right in sign). RPBE met it. Trends between faces are barely tested. No measured case had a halogen, a precursor or a large ligand, or was on Mo or a silicide.", "A random 162 steps were searched again on PET-MAD alone, about three times as hard and from another seed. In rev-vdW-DF2 its top was over 0.1 eV lower (about 14% of a typical barrier) in 24, and that much higher in 11. Only 10 of the lower ones were converged saddles that lead to the products, and those were at most 0.5 eV lower.", "As a test of the program alone, VASP made r²SCAN+rVV10 single points on the same structures for 1099 steps of smaller fragments without spin. Its barriers differed from our DFT code's by a mean 0.004 eV (0.6% of their mean size), and by at most 0.03."], "outcome": "The top is a saddle that was converged on DFT's forces, with a negative curvature along its mode. DFT relaxations from its two sides gave the structures before and after it. Those could stop at 0.05 eV/Å, so either may be a shelf and no true minimum.", "top_above_the_reactants_eV": {"rev-vdW-DF2": 1.06, "r²SCAN+rVV10": 1.23, "optB88-vdW": 1.01, "RPBE": 1.46, "range": "0.45 eV, 38% of their mean size (0.22 eV without RPBE)"}, "reaction_energy_eV": {"rev-vdW-DF2": -0.06, "r²SCAN+rVV10": 0.06, "optB88-vdW": -0.19, "RPBE": 0.29, "range": "0.48 eV, 320% of their mean size (0.25 eV without RPBE)", "signs": "differ"}, "rates": {"about": "By transition-state theory, at kT/h over the highest in free energy of the top and the two sides, with no tunnelling, diffusion or count of equivalent paths. Where two fragments meet, a constant is per site, and is to be multiplied by both coverages. The adsorbate's atoms vibrate harmonically on a rigid slab, with imaginary modes and those under 50 cm⁻¹ raised to that, which understates the entropy of what is loosely bound.", "°C": [200, 300, 400], "forward": {"rev-vdW-DF2_zero_point_change_to_the_top_eV": -0.07, "rev-vdW-DF2_prefactor_over_the_top_at_300_°C_per_s": "5.6e+11", "log10_rate_constant_per_s": {"rev-vdW-DF2": [1.2, 3.1, 4.4], "r²SCAN+rVV10": [-0.6, 1.5, 3.1], "optB88-vdW": [1.7, 3.4, 4.7], "RPBE": [-3.0, -0.4, 1.4], "range": [4.7, 3.8, 3.3], "range_without_RPBE": [2.3, 1.9, 1.6]}}, "backward": {"rev-vdW-DF2_zero_point_change_to_the_top_eV": -0.02, "rev-vdW-DF2_prefactor_over_the_top_at_300_°C_per_s": "1.7e+12", "log10_rate_constant_per_s": {"rev-vdW-DF2": [0.5, 2.6, 4.0], "r²SCAN+rVV10": [-0.1, 2.0, 3.6], "optB88-vdW": [-0.4, 1.8, 3.4], "RPBE": [0.0, 2.1, 3.7], "range": [0.9, 0.8, 0.6], "range_without_RPBE": [0.9, 0.8, 0.6]}}}, "in_rev-vdW-DF2": {"apart": {"CH3CH(CH3)NC(CH3)N*": "C to 1 Al; N to 2 Al and 1 Cu; N to 1 Al", "CH3CH(CH3)NCCH3*": "C to 1 Al and 1 Cu; N to 1 Al", "N*": "N to 4 Al"}, "along_the_path": {"before": {"eV_against_the_top_on_the_structures_mesh": -0.99, "parting_C5–N6_Å": 1.38, "bonded": "N to 3 Al; N to 1 Al"}, "top": {"eV_against_the_top_on_the_structures_mesh": 0.0, "parting_C5–N6_Å": 1.96, "bonded": "C to 1 Cu; N to 3 Al; N to 1 Al"}, "after": {"eV_against_the_top_on_the_structures_mesh": -1.37, "parting_C5–N6_Å": 3.6, "bonded": "C to 1 Cu; N to 4 Al; N to 1 Al"}}, "at_the_top": {"bonds_to_the_slab_Å": {"C5–Cu(s)": [2.03], "N6–Al(s)": [1.88, 1.93, 1.93], "N7–Al(s)": [1.87]}, "own_bonds_Å": {"C1–C5": 1.51, "C5–N7": 1.36, "N7–C8": 1.48, "C8–C10": 1.53, "C8–C14": 1.53}, "bader_charge_e": -2.7, "bader_charges_e": {"C1": 0.02, "C5": 0.36, "N6": -2.03, "N7": -1.38, "C8": 0.34, "C10": 0.01, "C14": 0.01}, "work_function_eV": {"clean": 4.6, "with_it": 4.06}, "d_band_centre_of_the_bonded_atoms_when_clean_eV": -3.3, "largest_move_of_a_slab_atom_Å": 0.82, "wavenumbers_cm-1": "350i 54 94 107 160 181 206 233 255 269 312 323 382 402 458 464 508 592 643 828 880 901 924 958 974 1047 1102 1126 1156 1252 1301 1319 1338 1346 1363 1413 1421 1428 1431 1442 1450 2904 2919 2924 2935 2967 2976 2989 2996 3002 3017", "structure_Å": "C1 0.00 0.00 2.15; H2 -0.85 0.30 2.79; H3 -0.22 -0.99 1.73; H4 0.89 -0.11 2.79; C5 0.30 1.00 1.06; N6 -1.33 0.88 -0.03; N7 0.55 2.29 1.42; C8 0.32 2.79 2.80; H9 0.63 1.99 3.49; C10 1.22 4.00 3.04; H11 0.95 4.83 2.38; H12 2.28 3.75 2.86; H13 1.12 4.35 4.08; C14 -1.15 3.13 3.07; H15 -1.81 2.28 2.84; H16 -1.46 3.98 2.45; H17 -1.29 3.40 4.13; Cu(s) 1.71 0.43 -0.30; Al(s) -0.38 0.63 -1.70; Al(s) -2.44 2.34 -0.39; Al(s) -2.32 -0.77 -0.03; Al(s) 0.71 3.35 -0.11"}}, "notes_on_the_results": {"doubts": ["N* moves an atom of the slab by 0.82 Å, so it doesn't simply lie on the face as that was cut.", "The top moves an atom of the slab by 0.82 Å, so it doesn't simply lie on the face as that was cut.", "The minimum just after the top lies 0.25 eV below the products apart, so the way back from there is that much higher."]}, "run_times": ["a search for a fragment's poses with the learned potential PET-MAD (89 atoms): 616 s on 16 vCPUs (Intel Xeon).", "a search for a step's saddles with the learned potential PET-MAD (89 atoms): 549 s on 16 vCPUs (AMD EPYC).", "rev-vdW-DF2 search for a saddle and its ends in our DFT code, with the learned potential PET-MAD choosing the steps (89 atoms): 1,129 s on 16 vCPUs (Intel Xeon).", "rev-vdW-DF2 relaxation of a slab in our DFT code (72 atoms): 53 s on 16 vCPUs (Intel Xeon).", "rev-vdW-DF2 single point on a slab in our DFT code, with a search for lower electronic states, 3 runs (72 to 89 atoms): 18 to 408 s each on 16 vCPUs (AMD EPYC, Intel Xeon).", "r²SCAN+rVV10 single point on a slab in our DFT code, with a search for lower electronic states, 2 runs (72 to 89 atoms): 134 to 322 s each on 16 vCPUs (AMD EPYC, Intel Xeon).", "optB88-vdW single point on a slab in our DFT code, with a search for lower electronic states, 2 runs (72 to 89 atoms): 32 to 49 s each on 16 vCPUs (AMD EPYC, Intel Xeon).", "RPBE single point on a slab in our DFT code, with a search for lower electronic states, 2 runs (72 to 89 atoms): 27 to 39 s each on 16 vCPUs (AMD EPYC).", "searches for saddles and their ends with a learned potential, and not DFT (89 atoms): 34 s on one shared H100.", "rev-vdW-DF2 force constants of an adsorbate by finite differences in our DFT code, 3 runs (89 atoms): 484 to 692 s each on 16 vCPUs (AMD EPYC)."]}